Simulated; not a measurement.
{"material": "amorphous Hf₀.₇Ta₀.₃O₂.₁₅ on SiGe₃", "family": "amorphous insulators on silicon, germanium and other cubic channels", "design": {"channel": "SiGe3", "host": "Hf", "guest": "Ta", "share": 0.3, "nitrogen": 0}, "what": "one periodic stack of amorphous Hf₀.₇Ta₀.₃O₂.₁₅ and SiGe₃(001), with two interfaces", "formula": "Hf28Ta12Ge64O102Si24", "method": "A stack is periodic, with two abrupt interfaces on SiGe₃(001), and has no native oxide, interlayer, hydrogen or fixed charge. The insulator has just enough extra anions to take the electrons of the faces' cut bonds. The channel is an unstrained, ordered cell of eight atoms, and not a random alloy. The insulator was melted and quenched between the faces by the learned potential PET-MAD, with every mass set to 25 u, under restraints that keep the channel whole, its back bonds free of anions, the anions apart and the film unpolarised. Then r²SCAN relaxed it for up to about eight steps at one k-point, with the channel's inner planes held, and lined up the two sides by the potentials at their atoms. The insulator's edges are medians over 6 cells of the glass alone, which PET-MAD quenched and r²SCAN relaxed. They are from PBE0 with 1/ε∞ of exact exchange, in one snapshot of PET-MAD's zero-point and 300 K vibrations. The channel's edges are HSE06's at r²SCAN's lattice, with the valence edge raised as spin–orbit coupling raises r²SCAN's. The code is our DFT code, but for the channel's lattice and spin–orbit shift and the glass's ε∞, which are VASP's.", "check_against_measurements": {"summary": "This method failed its check, against internal photoemission from one group on 12 channels and photoemission from seven groups on silicon. Between channels, a change in the insulator's conduction edge over the channel's valence edge was 0.68 eV off (root mean square), where 0.5 was allowed and predicting no change gives 0.70. A change of insulator was 0.69 eV off for electrons, against 0.64, and 0.87 for holes, against 0.92. Without silica, both were about twice as far off as predicting no change. Against internal photoemission, the conduction edges of insulators other than silica lay 0.5 eV too low on silicon, on average, and 0.5 eV too high on germanium. Barriers for holes were 0.7 eV too high on average, and Al₂O₃'s and HfO₂'s on silicon 0.9 to 2.3 eV too high. Nine of the alloy channels weren't compared, SiGe among them. The channel's gap, which the barrier for electrons subtracts, is unchecked, as are the density, the permittivity and the bonds.", "properties": {}}, "caveats": ["The potential feels no long-range field, and it sets where the ions near the interface end up, and so the interface's dipole. Melting eight pairs again in r²SCAN moved their mean barriers by up to 0.7 eV, and the standard errors leave that out.", "A stack has a gap if r²SCAN gives it over 0.3 eV at its one k-point. The others are averaged in, and the mean is unsound if they are the majority.", "By our own rule, a cell is partly crystallised if its cations' strongest Bragg peak is over half a perfect crystal's. Glassy ones have 0.15 to 0.4 of it, and some lie between.", "The hybrid's gaps of these glasses can miss those of real films by about 2 eV either way. Silica's is 9.9 eV against a measured 8.9 (Afanas'ev and Stesmans, 2000)."], "this_stack": {"electron_barrier_ev": 1.507, "hole_barrier_ev": 3.428, "r2scan_gap_at_one_k_point_ev": 1.176}, "mean_of_all_stacks": {"electron_barrier_ev": 1.61, "hole_barrier_ev": 3.33, "percent_with_a_gap": 90.0}, "partly_crystallised": false, "strongest_bragg_peak_of_the_cations": 0.232, "mean_atom_of_the_channel_faces": {"bonds_to_insulator_anions": 2.062, "bonds_to_insulator_cations": 0.0, "bonds_along_the_face": 0.0, "share_with_under_four_bonds": 0.0}, "largest_force_left_ev_angstrom": 0.224, "quench_ps": 13.8, "structure_from_learned_potential": {"lattice_angstrom": [[11.229, 0.0, 0.0], [0.0, 11.229, 0.0], [0.0, 0.0, 32.283]], "sites_fractional": [["Ge", 0.9716, 0.9797, 0.436], ["Ge", 0.2429, 0.2746, 0.4386], ["Ge", 0.0005, 0.5344, 0.4336], ["Ge", 0.2134, 0.744, 0.4298], ["Ge", 0.5101, 0.03, 0.4301], ["Ge", 0.7259, 0.2336, 0.4359], ["Ge", 0.4716, 0.4717, 0.4395], ["Ge", 0.7622, 0.7736, 0.4257], ["Ge", 0.3573, 0.1342, 0.3917], ["Ge", 0.3711, 0.6268, 0.3954], ["Ge", 0.8668, 0.124, 0.3922], ["Ge", 0.8681, 0.6295, 0.3846], ["Si", 0.1133, 0.3848, 0.3933], ["Si", 0.1127, 0.8839, 0.3876], ["Si", 0.6201, 0.3776, 0.3932], ["Si", 0.6196, 0.8874, 0.3883], ["Si", 0.2465, 0.0005, 0.3483], ["Si", 0.247, 0.4999, 0.3503], ["Si", 0.7488, 0.0012, 0.3471], ["Si", 0.7433, 0.4954, 0.3484], ["Ge", 0.999, 0.2507, 0.3503], ["Ge", 0.0001, 0.7527, 0.3449], ["Ge", 0.497, 0.2523, 0.3491], ["Ge", 0.4993, 0.7494, 0.3498], ["Ge", 0.1264, 0.1236, 0.3044], ["Ge", 0.3736, 0.3764, 0.3044], ["Ge", 0.1264, 0.6236, 0.3044], ["Ge", 0.3736, 0.8764, 0.3044], ["Ge", 0.6264, 0.1236, 0.3044], ["Ge", 0.8736, 0.3764, 0.3044], ["Ge", 0.6264, 0.6236, 0.3044], ["Ge", 0.8736, 0.8764, 0.3044], ["Ge", 0.0014, 0.9986, 0.2599], ["Ge", 0.2486, 0.2514, 0.2599], ["Ge", 0.0014, 0.4986, 0.2599], ["Ge", 0.2486, 0.7514, 0.2599], ["Ge", 0.5014, 0.9986, 0.2599], ["Ge", 0.7486, 0.2514, 0.2599], ["Ge", 0.5014, 0.4986, 0.2599], ["Ge", 0.7486, 0.7514, 0.2599], ["Ge", 0.3736, 0.1236, 0.2164], ["Ge", 0.3736, 0.6236, 0.2164], ["Ge", 0.8736, 0.1236, 0.2164], ["Ge", 0.8736, 0.6236, 0.2164], ["Si", 0.1264, 0.3764, 0.2164], ["Si", 0.1264, 0.8764, 0.2164], ["Si", 0.6264, 0.3764, 0.2164], ["Si", 0.6264, 0.8764, 0.2164], ["Si", 0.2486, 0.9986, 0.1739], ["Si", 0.2486, 0.4986, 0.1739], ["Si", 0.7486, 0.9986, 0.1739], ["Si", 0.7486, 0.4986, 0.1739], ["Ge", 0.0014, 0.2514, 0.1739], ["Ge", 0.0014, 0.7514, 0.1739], ["Ge", 0.5014, 0.2514, 0.1739], ["Ge", 0.5014, 0.7514, 0.1739], ["Ge", 0.1264, 0.1236, 0.1304], ["Ge", 0.3736, 0.3764, 0.1304], ["Ge", 0.1264, 0.6236, 0.1304], ["Ge", 0.3736, 0.8764, 0.1304], ["Ge", 0.6264, 0.1236, 0.1304], ["Ge", 0.8736, 0.3764, 0.1304], ["Ge", 0.6264, 0.6236, 0.1304], ["Ge", 0.8736, 0.8764, 0.1304], ["Ge", 0.0079, 0.998, 0.0841], ["Ge", 0.25, 0.2486, 0.0849], ["Ge", 0.0078, 0.4967, 0.0854], ["Ge", 0.245, 0.7504, 0.0849], ["Ge", 0.5063, 0.9958, 0.0881], ["Ge", 0.7503, 0.2514, 0.0857], ["Ge", 0.5074, 0.4962, 0.0854], ["Ge", 0.7578, 0.7427, 0.0856], ["Ge", 0.3744, 0.11, 0.045], ["Ge", 0.3707, 0.6152, 0.044], ["Ge", 0.8814, 0.1297, 0.043], ["Ge", 0.8826, 0.6155, 0.041], ["Si", 0.1373, 0.382, 0.0404], ["Si", 0.1271, 0.8734, 0.0379], ["Si", 0.6356, 0.3765, 0.0405], ["Si", 0.6391, 0.878, 0.0468], ["Si", 0.2634, 0.9483, 0.9877], ["Si", 0.2946, 0.4585, 0.9972], ["Si", 0.7774, 0.9816, 0.006], ["Si", 0.7752, 0.4821, 0.998], ["Ge", 0.9843, 0.283, 1.0], ["Ge", 0.0161, 0.7266, 0.9946], ["Ge", 0.5016, 0.2423, 0.0036], ["Ge", 0.4847, 0.7752, 0.01], ["O", 0.7278, 0.3465, 0.6933], ["Hf", 0.9164, 0.8521, 0.8064], ["O", 0.5876, 0.9523, 0.6712], ["O", 0.2429, 0.0845, 0.973], ["Hf", 0.2372, 0.7831, 0.6813], ["O", 0.2455, 0.8655, 0.9449], ["Hf", 0.3212, 0.3906, 0.7904], ["O", 0.1257, 0.159, 0.5949], ["O", 0.6016, 0.632, 0.7224], ["Ta", 0.9321, 0.8606, 0.5912], ["O", 0.2659, 0.4922, 0.8387], ["Hf", 0.6595, 0.34, 0.6346], ["O", 0.825, 0.3332, 0.6112], ["O", 0.7547, 0.7787, 0.682], ["O", 0.8089, 0.9535, 0.6114], ["O", 0.4313, 0.7551, 0.5172], ["Hf", 0.7838, 0.293, 0.5455], ["O", 0.5717, 0.9295, 0.5757], ["O", 0.5371, 0.1421, 0.8625], ["Hf", 0.9278, 0.744, 0.694], ["O", 0.6333, 0.6606, 0.8675], ["Hf", 0.2818, 0.6842, 0.9408], ["O", 0.4753, 0.7094, 0.9564], ["O", 0.1701, 0.2393, 0.4853], ["O", 0.4016, 0.707, 0.699], ["Hf", 0.4223, 0.5688, 0.6445], ["Hf", 0.811, 0.6368, 0.5136], ["Hf", 0.1076, 0.3318, 0.7236], ["O", 0.9345, 0.2937, 0.8282], ["Ta", 0.7216, 0.5095, 0.7049], ["O", 0.457, 0.1173, 0.7127], ["O", 0.5553, 0.1908, 0.955], ["O", 0.2479, 0.216, 0.7079], ["Ta", 0.1508, 0.9041, 0.8886], ["O", 0.4526, 0.5701, 0.5818], ["Hf", 0.3895, 0.0017, 0.8412], ["O", 0.9549, 0.7212, 0.9401], ["O", 0.0616, 0.3495, 0.6647], ["O", 0.5267, 0.7283, 0.6347], ["O", 0.7363, 0.8549, 0.8078], ["O", 0.9323, 0.1322, 0.6645], ["Hf", 0.193, 0.1763, 0.9226], ["O", 0.7064, 0.1548, 0.5714], ["O", 0.7036, 0.3409, 0.8227], ["O", 0.2684, 0.6782, 0.7709], ["O", 0.4108, 0.3899, 0.6544], ["O", 0.4545, 0.7026, 0.8119], ["Ta", 0.5647, 0.2489, 0.817], ["O", 0.0012, 0.1972, 0.745], ["O", 0.6967, 0.7883, 0.9248], ["O", 0.7388, 0.4869, 0.7627], ["Ta", 0.4507, 0.662, 0.7568], ["Hf", 0.2811, 0.6797, 0.8356], ["O", 0.8704, 0.3839, 0.9798], ["O", 0.0577, 0.9125, 0.8416], ["O", 0.2598, 0.0406, 0.888], ["O", 0.8884, 0.7634, 0.5475], ["O", 0.2223, 0.0645, 0.8039], ["Ta", 0.2268, 0.0058, 0.5975], ["Hf", 0.3944, 0.2169, 0.6653], ["O", 0.6343, 0.1428, 0.78], ["Hf", 0.3054, 0.075, 0.748], ["O", 0.4147, 0.2374, 0.7839], ["Ta", 0.5921, 0.7886, 0.6854], ["O", 0.1312, 0.6167, 0.4438], ["O", 0.3647, 0.3643, 0.4546], ["O", 0.8673, 0.5481, 0.8393], ["O", 0.1571, 0.7207, 0.8933], ["Hf", 0.0943, 0.6074, 0.7628], ["O", 0.9744, 0.7597, 0.6337], ["O", 0.2101, 0.826, 0.4759], ["O", 0.2069, 0.4697, 0.743], ["O", 0.4631, 0.3835, 0.838], ["O", 0.2697, 0.9279, 0.7196], ["O", 0.2903, 0.8558, 0.8485], ["O", 0.1036, 0.6896, 0.7061], ["O", 0.6164, 0.1288, 0.4511], ["O", 0.5491, 0.8392, 0.7412], ["O", 0.0741, 0.1824, 0.8728], ["O", 0.538, 0.4766, 0.9171], ["O", 0.1833, 0.9056, 0.6408], ["O", 0.8743, 0.8613, 0.4509], ["O", 0.7443, 0.0251, 0.9588], ["Hf", 0.3808, 0.4442, 0.8891], ["O", 0.8753, 0.7808, 0.8674], ["Hf", 0.5839, 0.0185, 0.7386], ["O", 0.0384, 0.2473, 0.9482], ["O", 0.6215, 0.5106, 0.6525], ["Hf", 0.4962, 0.7733, 0.5724], ["O", 0.4416, 1.0, 0.7835], ["O", 0.3846, 0.3474, 0.993], ["O", 0.0542, 0.9567, 0.572], ["O", 0.7103, 0.689, 0.4677], ["O", 0.7524, 0.9772, 0.8833], ["O", 0.5247, 0.9028, 0.8639], ["O", 0.4379, 0.4986, 0.7591], ["Hf", 0.0635, 0.1544, 0.8085], ["O", 0.6453, 0.6702, 0.5514], ["Ta", 0.6021, 0.6281, 0.9239], ["O", 0.2738, 0.6526, 0.6388], ["O", 0.9448, 0.733, 0.7614], ["Ta", 0.6723, 0.8305, 0.8612], ["O", 0.7564, 0.0384, 0.7209], ["O", 0.1697, 0.2855, 0.7876], ["O", 0.4406, 0.9794, 0.4745], ["O", 0.3407, 0.1038, 0.6234], ["Ta", 0.9161, 0.0619, 0.7182], ["O", 0.303, 0.2932, 0.905], ["O", 0.9452, 0.0173, 0.7824], ["Hf", 0.0873, 0.1389, 0.5259], ["O", 0.7519, 0.4796, 0.5356], ["O", 0.0866, 0.6555, 0.8242], ["O", 0.9781, 0.9165, 0.7043], ["O", 0.1526, 0.6509, 0.9811], ["O", 0.3749, 0.6331, 0.8889], ["O", 0.24, 0.0441, 0.5359], ["O", 0.0248, 0.9602, 0.9216], ["Hf", 0.6503, 0.0376, 0.6121], ["Hf", 0.6641, 0.1247, 0.913], ["Hf", 0.331, 0.8977, 0.5105], ["Ta", 0.5761, 0.5138, 0.5454], ["O", 0.2916, 0.5018, 0.9483], ["O", 0.5691, 0.1877, 0.6426], ["O", 0.0008, 0.468, 0.9], ["O", 0.3355, 0.8802, 0.5768], ["O", 0.7778, 0.2762, 0.4845], ["O", 0.5992, 0.3683, 0.5743], ["O", 0.525, 0.4947, 0.4914], ["O", 0.9311, 0.5452, 0.4821], ["O", 0.3998, 0.9095, 0.9994], ["O", 0.0095, 0.039, 0.4843], ["O", 0.8681, 0.5709, 0.6921], ["O", 0.8685, 0.8752, 0.9919], ["O", 0.9835, 0.4554, 0.7638], ["O", 0.7861, 0.2415, 0.9048], ["Hf", 0.9873, 0.2475, 0.6228], ["Hf", 0.8575, 0.8791, 0.9281], ["Hf", 0.9873, 0.6328, 0.8801], ["O", 0.955, 0.2436, 0.5526], ["Ta", 0.8469, 0.4282, 0.8025], ["Hf", 0.9472, 0.3028, 0.8932], ["O", 0.7198, 0.5637, 0.9603]]}, "structure_after_r2scan": {"lattice_angstrom": [[11.229, 0.0, 0.0], [0.0, 11.229, 0.0], [0.0, 0.0, 32.283]], "sites_fractional": [["Ge", 0.9781, 0.9761, 0.435], ["Ge", 0.2502, 0.2733, 0.4365], ["Ge", 0.0047, 0.5286, 0.4317], ["Ge", 0.2151, 0.7363, 0.4294], ["Ge", 0.5144, 0.0269, 0.4291], ["Ge", 0.7295, 0.2283, 0.4345], ["Ge", 0.4784, 0.4682, 0.4383], ["Ge", 0.767, 0.7724, 0.4269], ["Ge", 0.3608, 0.1297, 0.3916], ["Ge", 0.3757, 0.6247, 0.3962], ["Ge", 0.871, 0.12, 0.392], ["Ge", 0.8705, 0.629, 0.3851], ["Si", 0.1166, 0.3811, 0.3926], ["Si", 0.1182, 0.8793, 0.3879], ["Si", 0.6259, 0.3757, 0.3931], ["Si", 0.6242, 0.8843, 0.3891], ["Si", 0.2472, 0.9999, 0.3477], ["Si", 0.2488, 0.5002, 0.3501], ["Si", 0.7498, 0.0001, 0.3467], ["Si", 0.7452, 0.4966, 0.3477], ["Ge", 0.9999, 0.2497, 0.3493], ["Ge", 0.0007, 0.7532, 0.3448], ["Ge", 0.4984, 0.2522, 0.3489], ["Ge", 0.5007, 0.7493, 0.3496], ["Ge", 0.1264, 0.1236, 0.3044], ["Ge", 0.3736, 0.3764, 0.3044], ["Ge", 0.1264, 0.6236, 0.3044], ["Ge", 0.3736, 0.8764, 0.3044], ["Ge", 0.6264, 0.1236, 0.3044], ["Ge", 0.8736, 0.3764, 0.3044], ["Ge", 0.6264, 0.6236, 0.3044], ["Ge", 0.8736, 0.8764, 0.3044], ["Ge", 0.0014, 0.9986, 0.2599], ["Ge", 0.2486, 0.2514, 0.2599], ["Ge", 0.0014, 0.4986, 0.2599], ["Ge", 0.2486, 0.7514, 0.2599], ["Ge", 0.5014, 0.9986, 0.2599], ["Ge", 0.7486, 0.2514, 0.2599], ["Ge", 0.5014, 0.4986, 0.2599], ["Ge", 0.7486, 0.7514, 0.2599], ["Ge", 0.3736, 0.1236, 0.2164], ["Ge", 0.3736, 0.6236, 0.2164], ["Ge", 0.8736, 0.1236, 0.2164], ["Ge", 0.8736, 0.6236, 0.2164], ["Si", 0.1264, 0.3764, 0.2164], ["Si", 0.1264, 0.8764, 0.2164], ["Si", 0.6264, 0.3764, 0.2164], ["Si", 0.6264, 0.8764, 0.2164], ["Si", 0.2486, 0.9986, 0.1739], ["Si", 0.2486, 0.4986, 0.1739], ["Si", 0.7486, 0.9986, 0.1739], ["Si", 0.7486, 0.4986, 0.1739], ["Ge", 0.0014, 0.2514, 0.1739], ["Ge", 0.0014, 0.7514, 0.1739], ["Ge", 0.5014, 0.2514, 0.1739], ["Ge", 0.5014, 0.7514, 0.1739], ["Ge", 0.1264, 0.1236, 0.1304], ["Ge", 0.3736, 0.3764, 0.1304], ["Ge", 0.1264, 0.6236, 0.1304], ["Ge", 0.3736, 0.8764, 0.1304], ["Ge", 0.6264, 0.1236, 0.1304], ["Ge", 0.8736, 0.3764, 0.1304], ["Ge", 0.6264, 0.6236, 0.1304], ["Ge", 0.8736, 0.8764, 0.1304], ["Ge", 0.0071, 0.9973, 0.0842], ["Ge", 0.2515, 0.2466, 0.0848], ["Ge", 0.0057, 0.4968, 0.0849], ["Ge", 0.2438, 0.7497, 0.0849], ["Ge", 0.5011, 0.9995, 0.0875], ["Ge", 0.75, 0.2514, 0.0863], ["Ge", 0.5059, 0.4957, 0.0858], ["Ge", 0.7551, 0.745, 0.0858], ["Ge", 0.3595, 0.0991, 0.0431], ["Ge", 0.3678, 0.6132, 0.0436], ["Ge", 0.8773, 0.1273, 0.0425], ["Ge", 0.875, 0.6146, 0.0408], ["Si", 0.1324, 0.3763, 0.0395], ["Si", 0.1226, 0.8695, 0.0377], ["Si", 0.6277, 0.3702, 0.0414], ["Si", 0.633, 0.8781, 0.0465], ["Si", 0.2598, 0.9526, 0.9901], ["Si", 0.2906, 0.4552, 0.998], ["Si", 0.7727, 0.9795, 0.0056], ["Si", 0.7651, 0.4779, 1.0], ["Ge", 0.9758, 0.2796, 0.9983], ["Ge", 0.0102, 0.7239, 0.9949], ["Ge", 0.4927, 0.2347, 0.0054], ["Ge", 0.4813, 0.7718, 0.0092], ["O", 0.7131, 0.3454, 0.6934], ["Hf", 0.9127, 0.842, 0.8045], ["O", 0.6184, 0.9258, 0.6694], ["O", 0.2222, 0.0798, 0.9693], ["Hf", 0.2368, 0.7663, 0.6847], ["O", 0.2289, 0.8625, 0.9464], ["Hf", 0.3232, 0.3807, 0.791], ["O", 0.1226, 0.1276, 0.5948], ["O", 0.547, 0.59, 0.7042], ["Ta", 0.9477, 0.8255, 0.5905], ["O", 0.2671, 0.4861, 0.8382], ["Hf", 0.6597, 0.3177, 0.6338], ["O", 0.8259, 0.3045, 0.6118], ["O", 0.738, 0.7077, 0.6852], ["O", 0.8278, 0.9241, 0.6092], ["O", 0.4377, 0.7419, 0.5148], ["Hf", 0.792, 0.2711, 0.5441], ["O", 0.5873, 0.9003, 0.5752], ["O", 0.5199, 0.1344, 0.8649], ["Hf", 0.9221, 0.7159, 0.6942], ["O", 0.6283, 0.6553, 0.8669], ["Hf", 0.2755, 0.6838, 0.9423], ["O", 0.4735, 0.699, 0.9562], ["O", 0.1815, 0.2368, 0.4844], ["O", 0.4045, 0.7666, 0.7073], ["Hf", 0.4498, 0.5361, 0.6455], ["Hf", 0.8133, 0.6137, 0.5126], ["Hf", 0.1223, 0.3127, 0.7201], ["O", 0.9208, 0.293, 0.8233], ["Ta", 0.7204, 0.5117, 0.6972], ["O", 0.465, 0.0698, 0.7138], ["O", 0.5497, 0.1857, 0.9564], ["O", 0.2658, 0.2024, 0.7082], ["Ta", 0.1435, 0.8956, 0.8895], ["O", 0.4566, 0.5462, 0.5814], ["Hf", 0.383, 0.995, 0.8429], ["O", 0.9498, 0.7199, 0.9392], ["O", 0.0729, 0.3254, 0.6618], ["O", 0.5129, 0.715, 0.6341], ["O", 0.732, 0.8575, 0.8066], ["O", 0.9272, 0.1148, 0.6641], ["Hf", 0.1715, 0.1709, 0.9206], ["O", 0.7251, 0.1232, 0.5673], ["O", 0.6894, 0.3392, 0.8099], ["O", 0.2659, 0.6727, 0.7693], ["O", 0.4553, 0.3534, 0.6542], ["O", 0.4503, 0.6991, 0.812], ["Ta", 0.5593, 0.2367, 0.8167], ["O", 0.011, 0.1826, 0.7414], ["O", 0.6929, 0.781, 0.9239], ["O", 0.7357, 0.5155, 0.7566], ["Ta", 0.4407, 0.6609, 0.7571], ["Hf", 0.2776, 0.6734, 0.8362], ["O", 0.8605, 0.3815, 0.9816], ["O", 0.0557, 0.8881, 0.8405], ["O", 0.2463, 0.0362, 0.8865], ["O", 0.9033, 0.7246, 0.5481], ["O", 0.2207, 0.0613, 0.804], ["Ta", 0.2335, 0.9833, 0.5962], ["Hf", 0.4186, 0.1815, 0.6665], ["O", 0.6279, 0.1011, 0.7929], ["Hf", 0.3017, 0.0519, 0.7476], ["O", 0.4289, 0.2329, 0.7785], ["Ta", 0.5811, 0.7729, 0.6844], ["O", 0.13, 0.6139, 0.4461], ["O", 0.3683, 0.3653, 0.4535], ["O", 0.8586, 0.5418, 0.8358], ["O", 0.1512, 0.7114, 0.8938], ["Hf", 0.0913, 0.5908, 0.7632], ["O", 0.9838, 0.7344, 0.6363], ["O", 0.2177, 0.8221, 0.4749], ["O", 0.2068, 0.4569, 0.7428], ["O", 0.4494, 0.3573, 0.8419], ["O", 0.2245, 0.9205, 0.7229], ["O", 0.2883, 0.8474, 0.8514], ["O", 0.0972, 0.6747, 0.7075], ["O", 0.6133, 0.1323, 0.4504], ["O", 0.5823, 0.802, 0.7453], ["O", 0.0574, 0.1785, 0.8693], ["O", 0.5317, 0.4695, 0.9156], ["O", 0.2016, 0.878, 0.6402], ["O", 0.8789, 0.8614, 0.4513], ["O", 0.7401, 0.023, 0.9584], ["Hf", 0.37, 0.4378, 0.8909], ["O", 0.866, 0.7725, 0.8651], ["Hf", 0.5909, 0.9868, 0.7483], ["O", 0.0154, 0.2422, 0.9448], ["O", 0.6442, 0.4992, 0.6395], ["Hf", 0.5031, 0.7491, 0.57], ["O", 0.4303, 0.9702, 0.7843], ["O", 0.384, 0.348, 0.9933], ["O", 0.0755, 0.9126, 0.5726], ["O", 0.7179, 0.6877, 0.4695], ["O", 0.7441, 0.9712, 0.8835], ["O", 0.5203, 0.8957, 0.8644], ["O", 0.4332, 0.4966, 0.7638], ["Hf", 0.0587, 0.1519, 0.8061], ["O", 0.6496, 0.6453, 0.5513], ["Ta", 0.5968, 0.6202, 0.9235], ["O", 0.2992, 0.6138, 0.6567], ["O", 0.9405, 0.7151, 0.7621], ["Ta", 0.6684, 0.8244, 0.8604], ["O", 0.7465, 0.0566, 0.7254], ["O", 0.1705, 0.2788, 0.7872], ["O", 0.4496, 0.9731, 0.4742], ["O", 0.3424, 0.0856, 0.6248], ["Ta", 0.9067, 0.0513, 0.7183], ["O", 0.2803, 0.2935, 0.9071], ["O", 0.9454, 0.0084, 0.7817], ["Hf", 0.1001, 0.1347, 0.5236], ["O", 0.7581, 0.4573, 0.5371], ["O", 0.0866, 0.6397, 0.8243], ["O", 0.9321, 0.8947, 0.705], ["O", 0.145, 0.646, 0.9814], ["O", 0.3661, 0.6276, 0.8898], ["O", 0.2467, 0.0325, 0.5356], ["O", 0.0137, 0.9622, 0.9181], ["Hf", 0.6712, 0.0105, 0.6089], ["Hf", 0.6511, 0.1182, 0.9129], ["Hf", 0.3413, 0.8879, 0.509], ["Ta", 0.5826, 0.4868, 0.5458], ["O", 0.2866, 0.5007, 0.9494], ["O", 0.5858, 0.153, 0.6414], ["O", 0.9833, 0.4636, 0.8982], ["O", 0.3473, 0.8659, 0.575], ["O", 0.7868, 0.2612, 0.4836], ["O", 0.6045, 0.3355, 0.5717], ["O", 0.5352, 0.4814, 0.4911], ["O", 0.9287, 0.5235, 0.4794], ["O", 0.3972, 0.8982, 0.9927], ["O", 0.0186, 0.0366, 0.4835], ["O", 0.8815, 0.539, 0.6881], ["O", 0.8653, 0.8744, 0.9914], ["O", 0.9772, 0.4468, 0.7613], ["O", 0.7664, 0.2387, 0.8988], ["Hf", 0.9898, 0.226, 0.6215], ["Hf", 0.8507, 0.8759, 0.928], ["Hf", 0.9809, 0.6281, 0.8789], ["O", 0.967, 0.2359, 0.5524], ["Ta", 0.8348, 0.4325, 0.7958], ["Hf", 0.929, 0.299, 0.8877], ["O", 0.7109, 0.5573, 0.9613]]}, "definitions": "The barrier for holes is the channel's valence edge less the insulator's, and that for electrons is the insulator's conduction edge less the channel's. By our own rule, the glass's valence edge passes over one filled level for every 20 anions, which in oxides usually puts it 0.2 to 0.7 eV under the highest, and with nitrogen can put it further. Its conduction edge passes over up to as many empty levels that are spread over fewer than ten atoms.", "run_times": ["r²SCAN and HSE06 on the channel's crystal in our DFT code (8 atoms): 227 s on 16 vCPUs (AMD EPYC).", "melt, quench and vibrations of the glass with PET-MAD, 6 runs (104 atoms): 1,465 to 3,469 s each on 4 vCPUs (AMD EPYC, Intel Xeon).", "r²SCAN relaxation of the glass in our DFT code, 6 runs (104 atoms): 164 to 480 s each on 16 vCPUs (AMD EPYC).", "levels of the glass in our DFT code, once with HSE06 and twice with dielectric-dependent PBE0, 6 runs (104 atoms): 425 to 805 s each on 16 vCPUs (AMD EPYC, Intel Xeon).", "melt and quench of the insulator on the channel with PET-MAD, 10 runs (230 atoms): 568 to 1,726 s each on 16 vCPUs (AMD EPYC, Intel Xeon).", "r²SCAN relaxation of the stack in our DFT code, 10 runs (230 atoms): 247 to 760 s each on 16 vCPUs (Intel Xeon)."]}